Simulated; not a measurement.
{"formula": "BaSnI4", "space_group": "C2/m", "property": "Mössbauer parameters", "of": {"nucleus": "119Sn"}, "method": {"name": "r²SCAN+rVV10", "program": "dft", "known_error": "In our tests its isomer shifts missed 27 measured ones by 0.12 mm/s on average, and its splittings were typically a quarter off, and too large for tin(II)."}, "notes": ["The parameters are for atoms at rest. Velocities are for the γ ray of 23.87 keV. The splitting has the sign of eQVzz, for the excited level's tabulated quadrupole moment Q of −132 mb (Stone, IAEA, INDC(NDS)-0833, 2021).", "The isomer shift is against CaSnO₃ or SnO₂, from the density at the nucleus by a straight line that is fitted to the measured shifts of 27 sites. How well it ranks similar crystals hasn't been tested.", "Spin–orbit coupling is left out, which can move the gradients at and beside Sn and I. In our tests it moved some heavy elements' by next to nothing, and Bi's in Bi₂Se₃ by over half.", "Where the asymmetry is near 1, the signs and Vzz's axis say little.", "The remaining notes are on the crystal's structure and ground state.", "The gap of a halide in r²SCAN+rVV10 is typically 25 to 35% too narrow, by our tests.", "With spin–orbit coupling a gap in r²SCAN+rVV10 is usually too narrow, so it needn't be nearer the real one than the gap without."], "values": {"sites": {"Sn": {"isomer_shift_mm_per_s": 4.05, "quadrupole_splitting_mm_per_s": 0.2, "Vzz_1e21_V_per_m2": -2.16, "asymmetry": 0.85, "Vzz_axis": "towards a neighbouring I"}}}, "structure": {"cell": {"a": 16.257, "b": 4.757, "c": 8.39, "beta": 121.74}, "sites": [["Ba", "2a", 0, 0, 0], ["Sn", "2d", 0, 0.5, 0.5], ["I", "4i", 0.1299, 0, 0.4839], ["I", "4i", 0.3675, 0, 0.0565]], "relaxed_in": "r²SCAN+rVV10", "starting_structure": "a calculated one from the Alexandria database"}, "ground_state": {"method": "r²SCAN+rVV10", "program": "dft", "energy_above_hull_meV_per_atom": 66, "magnetic_order": "none"}, "notes_on_the_results": {"notes": ["By Löwdin's projections, Sn's valence shell holds 1.97 s and 1.63 p electrons, of which the p orbital along the axis of Vzz holds 0.56 electrons, and the two across it 0.54 each on average. These counts move charge from anions to cations, so they compare only between sites with like neighbours, and to about 0.03 electron. In our tests an imbalance of under 0.2 electron followed the gradient poorly. In a few test crystals an s electron was worth about +3.6 mm/s of shift, and a p electron −0.4."]}, "run_times": {"this_property": ["r²SCAN+rVV10 single point with electric field gradients (6 atoms, 135 k-points): 37 s on 4 vCPUs (Intel Xeon).", "r²SCAN+rVV10 single point (6 atoms, 135 k-points): 39 s on 4 vCPUs (Intel Xeon).", "Together these used 5.1 vCPU-minutes."]}}